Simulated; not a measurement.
{"formula": "Sc6CrBi2", "space_group": "P-62m", "property": "magnetic ordering temperature, exchange couplings and magnons", "method": {"name": "r²SCAN linear response, with a classical Monte Carlo", "program": "The DFT code and UppASD 6.0.2"}, "notes": ["The spins are turned slightly, with all the electrons free to relax, and the energy is mapped on E = −Σ J e·e over pairs of unit vectors, so a positive J favours parallel spins.", "The Curie–Weiss temperature is much rougher than an ordering temperature, and can have the wrong sign where couplings compete.", "A coupling's neighbours are the number of such pairs that an atom of its first site has, on average.", "An element's sites are numbered as they come in the structure.", "The values leave out spin–orbit coupling.", "The remaining notes are on the crystal's structure and ground state.", "r²SCAN can give a metal moments that are too large, or that the real one lacks, and can choose the wrong order."], "caution": "Some of these results are doubtful; see the notes after them.", "values": {"curie_temperature_K": 587, "mean_field_temperature_K": 726, "curie_weiss_temperature_K": 726, "model_keeps_the_order": true, "magnon_bandwidth_meV": 173, "mean_spins_by_hirshfeld_partitioning_μB": {"Cr": 3.07}, "chief_couplings": [{"pair": "Cr–Cr", "distance_Å": 4.16, "neighbours": 2, "J_meV": 28.6}, {"pair": "Cr–Cr", "distance_Å": 7.72, "neighbours": 6, "J_meV": 14.7}, {"pair": "Cr–Cr", "distance_Å": 8.32, "neighbours": 2, "J_meV": 8.6}, {"pair": "Cr–Cr", "distance_Å": 8.77, "neighbours": 12, "J_meV": 1.4}, {"pair": "Cr–Cr", "distance_Å": 11.35, "neighbours": 12, "J_meV": 0.6}]}, "structure": {"cell": {"a": 7.724, "c": 4.158}, "sites": [["Sc", "3f", 0.3955, 0, 0], ["Sc", "3g", 0.7656, 0, 0.5], ["Cr", "1a", 0, 0, 0], ["Bi", "2d", "1/3", "2/3", 0.5]], "relaxed_in": "r²SCAN", "starting_structure": "a calculated one from the Alexandria database"}, "ground_state": {"method": "r²SCAN", "program": "dft", "energy_above_hull_meV_per_atom": 0, "magnetic_order": "ferrimagnetic"}, "notes_on_the_results": {"notes": ["In this calculation it is a metal. The moments on Sc1 (0.64 μB), Sc2 (0.58 μB) and Bi (0.15 μB) count as induced, and not as spins. Induced moments are by Hirshfeld's partitioning. The spins of Cr are given the atoms' own moments, by Hirshfeld's partitioning, since the DFT code's figure for the moment that turns with each is much smaller, or of the other sign. The magnons depend on that choice, and are rough.", "All of one atom's couplings add up to: Cr +188 meV. The model fades them out between 12 and 24 Å, and each sum is of the faded ones, though the chief couplings are given whole.", "In the model this order is stable against every small turn, so no spiral, canting or other order lies lower.", "The magnons are from linear spin-wave theory without anisotropy, and the stiffness D of ħω = Dq² is 3620 meV Å², the geometric mean of three principal values that run from 3000 to 4000. That is an exchange stiffness A of 6.1 pJ/m. The stiffness is for the crystal's own net moment, which is 0.30 times the sum of the model's spins. With the two so far apart, neither stiffness is given as a value. The higher magnons would be broadened by the electrons' spin flips.", "The response is on a k-mesh of 588 points, with a smearing of 0.1 eV.", "A metal's distant couplings converge slowly. In our test on 142 metals of up to 16 atoms, by the force theorem, a k-mesh 1.5 times as fine, with the couplings faded out by 36 Å, changed the mean-field temperature by a median 1%. It changed those stiffnesses and magnon speeds that we would give as values by a median 3%, and one in ten by over 14%, and it reversed the order's stability against small turns in 9 of the metals."]}, "run_times": {"this_property": ["r²SCAN single point (9 atoms, 112 k-points, spin-polarised, light settings): 16 s on 4 vCPUs (AMD EPYC).", "r²SCAN single point with exchange couplings (9 atoms, 588 k-points, spin-polarised): 5.6 min on 16 vCPUs (Intel Xeon).", "UppASD, classical Heisenberg Monte Carlo temperature scan with the model's ground state and spin waves (1 spin and 143 couplings per cell, supercells of some thousands of spins): 2.7 min on 2 vCPUs (AMD EPYC).", "Together these used 96 vCPU-minutes."]}}